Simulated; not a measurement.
{"material": "amorphous Tm₀.₈Ta₀.₂O₁.₇ on monolayer MoS₂", "family": "amorphous insulators on monolayer channels", "design": {"channel": "MoS2", "host": "Tm", "guest": "Ta", "share": 0.2, "nitrogen": 0}, "what": "one periodic stack of amorphous Tm₀.₈Ta₀.₂O₁.₇ and monolayer MoS₂, with two interfaces", "formula": "Mo12Ta8Tm32H8O72S24", "method": "A stack is periodic, with one perfect trigonal prismatic sheet of 12 formula units between the two faces of a film of the insulator. The film was melted and quenched alone by the learned potential PET-MAD, with every mass set to 25 u, and four hydrogens on each face, which extra anions balance (two H₂O in an oxide). Restraints kept it within 21 Å, the anions apart, and each hydrogen on an anion near its face. That potential, with D3's dispersion, laid the sheet on the film and set the stack's height. Then r²SCAN+rVV10 relaxed its atoms for up to about eight steps at Γ, and r²SCAN at one other k-point lined up the sheet and the film's middle by the potentials at their atoms. The insulator's edges are medians over 6 cells of the glass alone, which PET-MAD quenched and r²SCAN relaxed. They are from PBE0 with 1/ε∞ of exact exchange, in one snapshot of PET-MAD's zero-point and 300 K vibrations. The sheet is cut from the 2H crystal, as r²SCAN+rVV10 relaxes that. Its edges are the free sheet's in HSE06, each moved as spin–orbit coupling moves r²SCAN's. The code is our DFT code, but for the crystal, the spin–orbit shifts and the glass's ε∞, which are VASP's.", "check_against_measurements": {"summary": "This method failed its check, against 20 barriers for holes by photoemission on MoS₂ and WS₂ of one or more layers. A change of insulator was 1.31 eV off (root mean square), where 0.5 was allowed and predicting no change gives 1.28. The values were 1.0 eV off, and the worst, one each of TiO₂ and ZnO, 2.5 eV. Three changes of channel on silica were 0.95 eV off, against 0.57. Six conduction edges by internal photoemission were from 0.4 eV too low to 1.4 eV too high. These figures are from before hydrogen was tethered to the anions in the melt. The channel's gap, which the barrier for electrons subtracts, is unchecked, as are the density, the permittivity and the bonds.", "properties": {}}, "known_limit": "Where our DFT code holds a lanthanide's 4f shell in the core, it uses pslibrary's PAW files with an added f projector. That projector was set by agreement with VASP, so a repeat in VASP isn't wholly independent.", "caveats": ["The barriers rest on the dipoles of the film's faces, which the potential and the assumed amount of hydrogen set, and the standard errors leave that out. The potential feels no long-range field, and nothing keeps a film unpolarised. So a stack's barriers are for the film's middle, between faces whose own can differ by 2 eV. An insulator that is grown on a sheet may meet it quite differently, and its screening of the sheet's gap isn't included.", "A stack has a gap if r²SCAN gives it over 0.3 eV at its one k-point. The others are averaged in, and the mean is unsound if they are the majority.", "The learned potential treated Tm as Lu. DFT has Tm with its 4f shell in the core, so the edges leave out any 4f levels.", "By our own rule, a cell is partly crystallised if its cations' strongest Bragg peak is over half a perfect crystal's. Glassy ones have 0.15 to 0.4 of it, and some lie between.", "The hybrid's gaps of these glasses can miss those of real films by about 2 eV either way. Silica's is 9.9 eV against a measured 8.9 (Afanas'ev and Stesmans, 2000).", "The quick quench leaves defects in some films, such as molecules of water, or silicon with under four anions."], "this_stack": {"electron_barrier_ev": 3.344, "hole_barrier_ev": 0.415, "r2scan_gap_at_one_k_point_ev": 1.523}, "mean_of_all_stacks": {"electron_barrier_ev": 3.018, "hole_barrier_ev": 0.741, "percent_with_a_gap": 100.0}, "partly_crystallised": false, "strongest_bragg_peak_of_the_cations": 0.357, "closest_pair_across_without_hydrogen": {"atoms": "S–O", "angstrom": 2.91}, "hydrogens_on_no_anion": 0, "oxygens_with_two_or_more_hydrogens": 0, "quench_ps": 15.0, "structure_from_learned_potential": {"lattice_angstrom": [[11.0, 0.0, 0.0], [-5.5, 9.526, 0.0], [0.0, 0.0, 23.706]], "sites_fractional": [["Mo", 0.1583, 0.6611, 0.0672], ["S", 0.8243, 0.3285, 0.0023], ["S", 0.8241, 0.3273, 0.1337], ["Mo", 0.3255, 0.9946, 0.0671], ["S", 0.9894, 0.6608, 0.0024], ["S", 0.9923, 0.6624, 0.1334], ["Mo", 0.1573, 0.1604, 0.0673], ["S", 0.8242, 0.8301, 0.0026], ["S", 0.8241, 0.8288, 0.133], ["Mo", 0.3235, 0.4932, 0.0676], ["S", 0.9901, 0.1613, 0.0017], ["S", 0.9917, 0.162, 0.1334], ["Mo", 0.49, 0.8275, 0.0666], ["S", 0.1569, 0.4934, 0.0019], ["S", 0.1574, 0.4945, 0.1331], ["Mo", 0.4907, 0.3262, 0.0682], ["S", 0.1589, 0.9943, 0.002], ["S", 0.1593, 0.9953, 0.1331], ["Mo", 0.6576, 0.6607, 0.0675], ["S", 0.3249, 0.327, 0.0022], ["S", 0.3233, 0.3261, 0.1332], ["Mo", 0.826, 0.9961, 0.0683], ["S", 0.4901, 0.6589, 0.0023], ["S", 0.4919, 0.664, 0.1318], ["Mo", 0.6577, 0.163, 0.0678], ["S", 0.3243, 0.8273, 0.0011], ["S", 0.3253, 0.8286, 0.1323], ["Mo", 0.8232, 0.4935, 0.0683], ["S", 0.4919, 0.1617, 0.002], ["S", 0.4907, 0.16, 0.1334], ["Mo", 0.9917, 0.8292, 0.0677], ["S", 0.6565, 0.4924, 0.0029], ["S", 0.6569, 0.4945, 0.1337], ["Mo", 0.9905, 0.3274, 0.0676], ["S", 0.6593, 0.997, 0.0031], ["S", 0.6571, 0.9948, 0.1327], ["O", 0.8918, 0.8385, 0.4229], ["Tm", 0.7887, 0.6458, 0.5186], ["Tm", 0.4672, 0.1533, 0.7492], ["O", 0.3332, 0.0303, 0.5552], ["O", 0.1702, 0.7052, 0.7515], ["O", 0.4958, 0.215, 0.4774], ["O", 0.3858, 0.3284, 0.5691], ["Tm", 0.0012, 0.0701, 0.7976], ["Tm", 0.708, 0.1119, 0.3705], ["O", 0.0661, 0.0075, 0.8748], ["O", 0.7579, 0.9479, 0.3625], ["O", 0.0121, 0.8064, 0.517], ["O", 0.7058, 0.2831, 0.7683], ["Tm", 0.0992, 0.2799, 0.5401], ["Tm", 0.3707, 0.4186, 0.7925], ["O", 0.1257, 0.6714, 0.3644], ["Ta", 0.4909, 0.6851, 0.7197], ["O", 0.2734, 0.9093, 0.6616], ["O", 0.9402, 0.2654, 0.3582], ["Tm", 0.0729, 0.7956, 0.4314], ["O", 0.9854, 0.4225, 0.6785], ["O", 0.1051, 0.0124, 0.6697], ["O", 0.8708, 0.0622, 0.7142], ["Tm", 0.065, 0.5597, 0.5129], ["O", 0.276, 0.3221, 0.4747], ["O", 0.5545, 0.7892, 0.8883], ["Tm", 0.1867, 0.5361, 0.6372], ["O", 0.5473, 0.9571, 0.5595], ["O", 0.3508, 0.6021, 0.7836], ["Tm", 0.9701, 0.7764, 0.8544], ["Tm", 0.2967, 0.0805, 0.357], ["O", 0.7149, 0.4996, 0.699], ["O", 0.6246, 0.5874, 0.3714], ["O", 0.1191, 0.1463, 0.3582], ["Tm", 0.7296, 0.9954, 0.89], ["O", 0.9507, 0.3522, 0.5494], ["Tm", 0.5963, 0.3911, 0.411], ["Ta", 0.0915, 0.2795, 0.3989], ["Tm", 0.098, 0.7587, 0.2846], ["O", 0.6002, 0.0208, 0.2889], ["O", 0.1204, 0.3038, 0.6309], ["Ta", 0.1536, 0.8515, 0.725], ["Tm", 0.4877, 0.058, 0.625], ["Tm", 0.112, 0.884, 0.5969], ["O", 0.4283, 0.9778, 0.3825], ["O", 0.2463, 0.5065, 0.5482], ["O", 0.2352, 0.0337, 0.4485], ["O", 0.8643, 0.5775, 0.8108], ["O", 0.4157, 0.4736, 0.699], ["Ta", 0.3182, 0.1709, 0.5105], ["O", 0.309, 0.9583, 0.2846], ["Tm", 0.3448, 0.7939, 0.8119], ["Tm", 0.2372, 0.2278, 0.6736], ["O", 0.9905, 0.1614, 0.4626], ["Tm", 0.4326, 0.9695, 0.4796], ["O", 0.0895, 0.642, 0.5959], ["O", 0.7401, 0.5042, 0.5836], ["O", 0.1693, 0.7675, 0.8714], ["O", 0.4539, 0.5012, 0.8778], ["O", 0.8525, 0.071, 0.5701], ["Tm", 0.8954, 0.2174, 0.6471], ["Tm", 0.8826, 0.8665, 0.6847], ["O", 0.8633, 0.137, 0.8309], ["Tm", 0.7492, 0.167, 0.531], ["O", 0.5549, 0.8473, 0.7677], ["O", 0.5792, 0.5048, 0.4831], ["O", 0.7586, 0.6554, 0.8974], ["Tm", 0.5538, 0.4472, 0.6325], ["O", 0.9222, 0.5403, 0.2925], ["O", 0.9458, 0.8348, 0.2636], ["O", 0.7081, 0.2161, 0.6137], ["Ta", 0.4212, 0.5107, 0.5155], ["O", 0.291, 0.7276, 0.2598], ["O", 0.6493, 0.0545, 0.4553], ["Tm", 0.8915, 0.5295, 0.6445], ["Ta", 0.6369, 0.689, 0.857], ["O", 0.5629, 0.0269, 0.8452], ["O", 0.1319, 0.0929, 0.5497], ["Ta", 0.7042, 0.4519, 0.7749], ["Tm", 0.9385, 0.941, 0.3413], ["O", 0.4411, 0.648, 0.4633], ["O", 0.6102, 0.6078, 0.7828], ["O", 0.5286, 0.6063, 0.5799], ["O", 0.0854, 0.4458, 0.4403], ["O", 0.0996, 0.8893, 0.3509], ["O", 0.865, 0.8354, 0.5943], ["O", 0.2978, 0.9681, 0.7805], ["Tm", 0.7077, 0.0735, 0.7635], ["Tm", 0.9328, 0.9597, 0.5054], ["Tm", 0.65, 0.7685, 0.4141], ["O", 0.4333, 0.3009, 0.3513], ["Ta", 0.4279, 0.8882, 0.3108], ["Tm", 0.6574, 0.8398, 0.5844], ["O", 0.7998, 0.8723, 0.8398], ["O", 0.9048, 0.568, 0.4556], ["O", 0.7136, 0.8027, 0.5031], ["Tm", 0.4369, 0.4879, 0.3251], ["O", 0.5528, 0.0494, 0.7064], ["O", 0.4558, 0.7461, 0.352], ["O", 0.2412, 0.7579, 0.4724], ["O", 0.1968, 0.2307, 0.7627], ["O", 0.4379, 0.2273, 0.6702], ["O", 0.4045, 0.5287, 0.2452], ["O", 0.9865, 0.741, 0.6737], ["O", 0.0029, 0.8734, 0.7693], ["O", 0.5117, 0.3356, 0.8004], ["O", 0.6588, 0.7654, 0.6745], ["Tm", 0.2771, 0.6358, 0.4071], ["O", 0.2525, 0.4428, 0.3676], ["O", 0.7219, 0.3146, 0.3806], ["Tm", 0.935, 0.4643, 0.3772], ["O", 0.3825, 0.7053, 0.6662], ["H", 0.3073, 0.6495, 0.2526], ["H", 0.8906, 0.8164, 0.23], ["H", 0.8405, 0.496, 0.269], ["H", 0.4296, 0.5194, 0.2077], ["H", 0.1828, 0.7546, 0.9107], ["H", 0.5539, 0.1006, 0.863], ["H", 0.4434, 0.453, 0.9128], ["H", 0.1539, 0.0542, 0.8946]]}, "structure_after_r2scan": {"lattice_angstrom": [[11.0, 0.0, 0.0], [-5.5, 9.526, 0.0], [0.0, 0.0, 23.706]], "sites_fractional": [["Mo", 0.1059, 0.6828, 0.0669], ["S", 0.7708, 0.3493, 0.0], ["S", 0.7717, 0.3496, 0.1324], ["Mo", 0.2717, 0.0158, 0.0676], ["S", 0.9405, 0.6837, 0.0006], ["S", 0.9385, 0.6819, 0.1325], ["Mo", 0.1045, 0.1816, 0.0668], ["S", 0.7725, 0.8491, 0.0006], ["S", 0.7706, 0.8484, 0.1322], ["Mo", 0.2706, 0.5143, 0.0671], ["S", 0.9374, 0.1812, 0.9999], ["S", 0.9373, 0.1824, 0.1323], ["Mo", 0.4378, 0.8487, 0.0664], ["S", 0.1052, 0.516, 0.0008], ["S", 0.1035, 0.5143, 0.1326], ["Mo", 0.437, 0.3485, 0.0676], ["S", 0.1063, 0.0159, 0.0017], ["S", 0.1047, 0.0158, 0.1335], ["Mo", 0.6036, 0.6816, 0.0659], ["S", 0.271, 0.348, 0.0011], ["S", 0.2699, 0.3478, 0.1334], ["Mo", 0.7711, 0.0156, 0.0667], ["S", 0.4352, 0.68, 0.0007], ["S", 0.4378, 0.6832, 0.1316], ["Mo", 0.6052, 0.1833, 0.0667], ["S", 0.2721, 0.8502, 0.0012], ["S", 0.272, 0.8492, 0.1331], ["Mo", 0.7717, 0.5158, 0.0661], ["S", 0.4373, 0.1824, 0.0013], ["S", 0.4388, 0.1826, 0.1334], ["Mo", 0.9394, 0.8496, 0.0669], ["S", 0.6028, 0.5133, 0.0015], ["S", 0.6054, 0.5161, 0.1325], ["Mo", 0.937, 0.3487, 0.0661], ["S", 0.6045, 0.0163, 0.0005], ["S", 0.6047, 0.0158, 0.1325], ["O", 0.9068, 0.8294, 0.4228], ["Tm", 0.804, 0.6374, 0.5215], ["Tm", 0.4746, 0.1502, 0.7528], ["O", 0.3527, 0.0249, 0.5563], ["O", 0.1978, 0.7018, 0.7529], ["O", 0.5103, 0.2074, 0.4752], ["O", 0.4093, 0.3256, 0.5676], ["Tm", 0.0164, 0.0647, 0.7966], ["Tm", 0.718, 0.1001, 0.3709], ["O", 0.0932, 0.0047, 0.8736], ["O", 0.7666, 0.9342, 0.3637], ["O", 0.03, 0.7949, 0.5172], ["O", 0.7143, 0.2808, 0.7711], ["Tm", 0.1167, 0.2759, 0.5391], ["Tm", 0.3812, 0.4155, 0.7919], ["O", 0.1411, 0.6627, 0.3633], ["Ta", 0.5092, 0.6858, 0.7206], ["O", 0.2901, 0.9075, 0.6649], ["O", 0.9534, 0.2541, 0.3591], ["Tm", 0.0883, 0.7872, 0.4306], ["O", 0.0095, 0.4134, 0.6801], ["O", 0.1153, 0.9987, 0.6716], ["O", 0.8869, 0.0533, 0.7173], ["Tm", 0.0832, 0.5573, 0.5139], ["O", 0.2953, 0.3177, 0.4745], ["O", 0.5645, 0.7943, 0.8897], ["Tm", 0.2096, 0.5299, 0.6381], ["O", 0.5664, 0.955, 0.5613], ["O", 0.3775, 0.6074, 0.789], ["Tm", 0.9731, 0.7707, 0.856], ["Tm", 0.3119, 0.0747, 0.3574], ["O", 0.7337, 0.4993, 0.7008], ["O", 0.6389, 0.579, 0.3666], ["O", 0.1348, 0.1377, 0.3575], ["Tm", 0.7484, 0.9992, 0.8934], ["O", 0.9689, 0.3492, 0.5518], ["Tm", 0.6105, 0.3847, 0.4088], ["Ta", 0.1078, 0.2714, 0.3987], ["Tm", 0.1107, 0.7492, 0.2855], ["O", 0.6141, 0.0078, 0.2868], ["O", 0.1419, 0.2982, 0.6299], ["Ta", 0.1685, 0.8411, 0.7274], ["Tm", 0.5051, 0.0538, 0.6284], ["Tm", 0.127, 0.871, 0.5981], ["O", 0.446, 0.9642, 0.3817], ["O", 0.2668, 0.503, 0.5481], ["O", 0.2495, 0.0251, 0.4488], ["O", 0.8766, 0.5681, 0.8158], ["O", 0.4292, 0.4762, 0.7007], ["Ta", 0.3357, 0.164, 0.5112], ["O", 0.3233, 0.951, 0.2842], ["Tm", 0.3667, 0.7981, 0.8151], ["Tm", 0.2501, 0.2121, 0.6713], ["O", 0.0099, 0.1531, 0.4625], ["Tm", 0.4489, 0.9613, 0.4814], ["O", 0.1065, 0.6342, 0.5981], ["O", 0.7529, 0.4921, 0.5855], ["O", 0.1751, 0.7582, 0.873], ["O", 0.4644, 0.5022, 0.8796], ["O", 0.872, 0.0652, 0.5699], ["Tm", 0.9185, 0.2069, 0.6485], ["Tm", 0.8954, 0.8483, 0.6866], ["O", 0.882, 0.135, 0.8337], ["Tm", 0.7663, 0.1636, 0.5331], ["O", 0.5822, 0.8463, 0.7716], ["O", 0.6008, 0.5078, 0.4799], ["O", 0.7556, 0.6502, 0.8988], ["Tm", 0.57, 0.4464, 0.6341], ["O", 0.9353, 0.5295, 0.2916], ["O", 0.9533, 0.8202, 0.2629], ["O", 0.7305, 0.2083, 0.6193], ["Ta", 0.4389, 0.5046, 0.5149], ["O", 0.2996, 0.7215, 0.2541], ["O", 0.6663, 0.0531, 0.4567], ["Tm", 0.9056, 0.5116, 0.6458], ["Ta", 0.6432, 0.6925, 0.8555], ["O", 0.5843, 0.0322, 0.8473], ["O", 0.1516, 0.0879, 0.5512], ["Ta", 0.7165, 0.4528, 0.7773], ["Tm", 0.951, 0.9332, 0.3412], ["O", 0.4589, 0.6433, 0.4624], ["O", 0.6318, 0.6074, 0.7825], ["O", 0.5496, 0.6015, 0.579], ["O", 0.1036, 0.4373, 0.4412], ["O", 0.1137, 0.883, 0.3499], ["O", 0.8837, 0.8238, 0.5958], ["O", 0.3071, 0.9613, 0.7853], ["Tm", 0.724, 0.0748, 0.765], ["Tm", 0.9539, 0.9537, 0.5054], ["Tm", 0.6697, 0.7543, 0.4159], ["O", 0.4463, 0.2958, 0.3488], ["Ta", 0.4412, 0.8778, 0.3092], ["Tm", 0.6765, 0.8364, 0.5845], ["O", 0.8182, 0.8728, 0.8449], ["O", 0.9207, 0.5579, 0.455], ["O", 0.734, 0.7992, 0.5045], ["Tm", 0.4522, 0.4871, 0.3202], ["O", 0.5586, 0.0418, 0.7121], ["O", 0.4611, 0.7247, 0.3444], ["O", 0.258, 0.7503, 0.4714], ["O", 0.2165, 0.2202, 0.7617], ["O", 0.4565, 0.2257, 0.6712], ["O", 0.4206, 0.5202, 0.2359], ["O", 0.0039, 0.7265, 0.6771], ["O", 0.0121, 0.8619, 0.7711], ["O", 0.5238, 0.3364, 0.8041], ["O", 0.6729, 0.76, 0.6743], ["Tm", 0.2937, 0.6267, 0.4063], ["O", 0.267, 0.4331, 0.3654], ["O", 0.735, 0.3065, 0.3773], ["Tm", 0.9496, 0.4537, 0.3778], ["O", 0.4019, 0.7093, 0.6681], ["H", 0.3086, 0.638, 0.2514], ["H", 0.8768, 0.7745, 0.2367], ["H", 0.8476, 0.4778, 0.272], ["H", 0.4778, 0.6015, 0.2133], ["H", 0.1523, 0.6817, 0.8988], ["H", 0.5887, 0.118, 0.8598], ["H", 0.4965, 0.4478, 0.8999], ["H", 0.1922, 0.038, 0.877]]}, "definitions": "The barrier for holes is the channel's valence edge less the insulator's, and that for electrons is the insulator's conduction edge less the channel's. By our own rule, the glass's valence edge passes over one filled level for every 20 anions, which in oxides usually puts it 0.2 to 0.7 eV under the highest, and with nitrogen can put it further. Its conduction edge passes over up to as many empty levels that are spread over fewer than ten atoms.", "run_times": ["r²SCAN and HSE06 on the channel in our DFT code, 2 runs (3 to 12 atoms): 8 to 30 s each on 16 vCPUs (AMD EPYC, Intel Xeon).", "melt, quench and vibrations of the glass with PET-MAD, 6 runs (97 atoms): 732 to 1,465 s each on 4 vCPUs (AMD EPYC, Intel Xeon).", "r²SCAN relaxation of the glass in our DFT code, 6 runs (97 atoms): 130 to 481 s each on 16 vCPUs (AMD EPYC, Intel Xeon).", "levels of the glass in our DFT code, once with HSE06 and twice with dielectric-dependent PBE0, 6 runs (97 atoms): 181 to 296 s each on 16 vCPUs (AMD EPYC).", "melt and quench of the film with PET-MAD, 16 runs (120 atoms): 711 to 1,988 s each on 4 vCPUs (AMD EPYC, Intel Xeon).", "relaxation of the sheet on the film with PET-MAD and D3, 16 runs (156 atoms): 234 to 1,237 s each on 4 vCPUs (AMD EPYC, Intel Xeon).", "r²SCAN+rVV10 relaxation of the stack in our DFT code, 16 runs (156 atoms): 74 to 177 s each on 16 vCPUs (AMD EPYC, Intel Xeon)."]}